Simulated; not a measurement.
{"formula": "CaV2O5", "space_group": "Pmmn", "property": "dielectric response", "method": {"name": "PBEsol+U (U = 2.4 eV on V) perturbation theory, at 0 K, in its magnetic order", "program": "dft", "known_error": "In our tests of PBEsol on magnetic insulators, nearly all with a U, the electronic permittivity was typically 17% above the measured one (17 crystals, whose mean errors ran from 5 to 40%), and the static one typically 15% off, mostly too high, and at worst by about 43% (19, many measured at room temperature)."}, "notes": ["The indices and the reflectance, at normal incidence, hold well below the gap and above the vibrations, and the polarisability is by Clausius and Mossotti's relation. A single permittivity is a mean over directions, and the single index and the reflectance follow from the mean electronic permittivity. The principal indices are listed lowest first, and the birefringence is their spread.", "Tensors have x along a and y in the plane of a and b, and a Born tensor is that of the atom at its site's listed position, with a row for each direction of the field. An element's sites are numbered in the structure's order.", "The listed frequencies are harmonic, at Γ and transverse, with each degenerate set given once. Stability away from Γ wasn't calculated.", "The remaining notes are on the crystal's structure and ground state.", "r²SCAN+U can choose the wrong magnetic order, or give one to a crystal that really has none.", "A U can give moments to a compound with one d electron that really has none, as it does the metal SrVO₃, and VO₂, whose ions really pair."], "structure": {"origin_choice": 2, "cell": {"a": 3.57, "b": 11.334, "c": 4.94}, "sites": [["Ca", "2a", 0.25, 0.25, 0.1527], ["V", "4e", 0.25, 0.5966, 0.3876], ["O", "2b", 0.25, 0.75, 0.546], ["O", "4e", 0.25, 0.0745, 0.4645], ["O", "4e", 0.25, 0.624, 0.0597]], "relaxed_in": "r²SCAN+U (U = 1 eV on V)", "starting_structure": "a calculated one from the Materials Project"}, "values": {"static_permittivity": 9.94, "electronic_permittivity": 4.51, "ionic_permittivity": 5.42, "refractive_index": 2.12, "principal_refractive_indices": [2.038, 2.127, 2.205], "birefringence": 0.167, "reflectance_below_the_gap": 0.13, "electronic_polarisability_Å3_per_formula_unit": 12.8, "static_permittivity_tensor": [[9.65, 0, 0], [0, 11.4, 0], [0, 0, 8.76]], "electronic_permittivity_tensor": [[4.52, 0, 0], [0, 4.86, 0], [0, 0, 4.15]], "born_charges_e": [{"site": "Ca", "mean": 2.69, "tensor": [[2.59, 0, 0], [0, 2.45, 0], [0, 0, 3.02]]}, {"site": "V", "mean": 3.57, "tensor": [[3.61, 0, 0], [0, 3.97, -0.28], [0, 0.13, 3.12]]}, {"site": "O1", "mean": -2.37, "tensor": [[-1.39, 0, 0], [0, -3.92, 0], [0, 0, -1.79]]}, {"site": "O2", "mean": -2.08, "tensor": [[-3.17, 0, 0], [0, -2.11, -0.21], [0, -0.02, -0.96]]}, {"site": "O3", "mean": -1.65, "tensor": [[-1.04, 0, 0], [0, -1.12, 0.76], [0, 0.43, -2.78]]}], "infrared_active_frequencies_cm-1": [121, 187, 195, 198, 224, 235, 242, 284, 360, 368, 414, 504, 524, 569, 634, 665, 877, 912], "permittivity_that_each_adds": [0.01, 0.55, 0.48, 0.38, 0.04, 0.37, 0.54, 0.0, 0.05, 0.38, 0.07, 0.23, 0.98, 0.91, 0.01, 0.15, 0.04, 0.24], "other_optical_frequencies_cm-1": [89, 110, 133, 133, 171, 203, 207, 231, 235, 248, 287, 289, 315, 330, 333, 375, 376, 415, 471, 525, 531, 566, 627, 629, 732, 910, 929], "highest_polar_longitudinal_frequency_cm-1": 997}, "measured": ["Measured: highest zone-centre phonon 956 cm⁻¹ (unpolarized infrared reflectivity)."], "ground_state": {"method": "r²SCAN+U", "program": "dft", "energy_above_hull_meV_per_atom": 0, "magnetic_order": "antiferromagnetic"}, "notes_on_the_results": {"notes": ["Perturbation theory here doesn't take r²SCAN+U with spin, so the crystal was relaxed again in PBEsol+U, with a U of 2.4 eV on V. These results are for that crystal, and the structure that is given is the one from which it began. The new cell is 0.8% smaller, and its gap on the k-mesh is 1.65 eV.", "Of the 5.42 that the ions add to the mean permittivity, 0.98 comes from the vibration at 524 cm⁻¹ (kinetic energy 70% O and 30% V), 0.91 from that at 569 cm⁻¹ (76% O and 24% V) and 0.55 from that at 187 cm⁻¹ (69% Ca, 16% O and 14% V). The polar vibrations' mean frequency, weighted by what each adds and taken over inverse squares, is 286 cm⁻¹.", "The lowest optical vibration's kinetic energy is 38% V, 32% O and 30% Ca, and the highest one's 74% O and 25% V.", "The structure's symmetry forbids piezoelectricity."]}, "run_times": {"this_property": ["PBEsol+U single point, 4 runs (16 atoms, spin-polarised): from 3 s to 15 s (both of those: 24 k-points, light settings) on 4 vCPUs, summing to 35 s.", "PBEsol+U single point (16 atoms, 216 k-points, spin-polarised): 33 s on 16 vCPUs (AMD EPYC).", "PBEsol+U search for the lowest filling of the orbitals, 2 runs (16 atoms, 18 k-points, spin-polarised, light settings): 19 to 21 s each on 4 vCPUs (Intel Xeon).", "PBEsol+U relaxation (16 atoms, 48 k-points, spin-polarised, 7 steps): 35 s on 16 vCPUs (Intel Xeon).", "PBEsol+U single point with band energies, 3 runs (16 atoms, 216 k-points, spin-polarised): from 24 s (bands at 70 k-points) to 42 s (bands at 121 k-points) on 16 vCPUs (Intel Xeon), summing to 1.7 min.", "PBEsol+U DFPT Γ-point phonons, permittivity and Born charges with their ground state (16 atoms, 80 k-points, 320-point k-mesh for the field's response in a reduced basis, spin-polarised): 11 min on 16 vCPUs (Intel Xeon).", "Together these used 3.8 vCPU-hours."]}}